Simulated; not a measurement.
{"series": "Capture at the (0/-1) level of Sn_Si in silicon, alone and with a neighbouring defect", "what_changes": "the neighbour", "about": "These values are gathered from the members' own records, and the series may have further members that aren't given here. A pair of members is compared in the methods that have both. The methods disagree on it if two put it in opposite orders, each by more than any stated margin, and it's otherwise too close to tell if one is within that margin. Signs are counted likewise. A percentage is null where the mean size is within the margin. Agreement between methods doesn't show that they're right.", "quantities": [{"quantity": "the level above the valence band, in eV", "methods_and_checks": ["DFT, in supercells of 120 to 224 sites, with the screened hybrid HSE06, r²SCAN with 1/ε∞ of exact exchange (DD-r²SCAN), the middle-range hybrid HISS and plain r²SCAN. Each has its own band edges and its own curves, along the line between the two charges' minima. A small v is a vacancy. HSE06's levels passed their lab check, missing 55 measured ones, mostly in Si, Ge and GaN, by 0.13 eV on average (10% of the gap), while HISS's and r²SCAN's failed it. HSE06's differences within a host missed by 0.14 eV, nearly their own mean size, its only three in oxides were about 0.4 eV too shallow, and no gate oxide or silicon nitride was checked."], "members": [{"member": "Sn_Si–v_Si", "note": "Its own record has further notes. In Sn_Si–v_Si(0), Sn has left its site. In Sn_Si–v_Si(-1), Sn has left its site.", "HSE06": 0.69, "DD-r²SCAN": 0.69, "r²SCAN": 0.48}, {"member": "Sn_Si–H_i", "note": "0 is never the stable charge.", "HSE06": 0.58, "DD-r²SCAN": 0.58, "HISS": 0.78, "r²SCAN": 0.38}, {"member": "Sn_Si–C_i", "note": "Its own record has further notes.", "DD-r²SCAN": 1.0, "HISS": 1.3, "r²SCAN": 0.76}, {"member": "N_Si–Sn_Si", "HSE06": 0.97, "HISS": 1.22, "r²SCAN": 0.72}, {"member": "Sn_Si–N_i", "note": "Its own record has further notes.", "HSE06": 1.02, "DD-r²SCAN": 1.03, "HISS": 1.35}, {"member": "Al_Si–Sn_Si", "note": "Its own record has further notes.", "HISS": 0.31}, {"member": "Sn_Si–Zn_Si", "HSE06": 0.46, "DD-r²SCAN": 0.41, "HISS": 0.56, "r²SCAN": 0.27}, {"member": "Ga_Si–Sn_Si", "note": "Its own record has further notes.", "HSE06": 0.21, "DD-r²SCAN": 0.21, "HISS": 0.32}, {"member": "In_Si–Sn_Si", "note": "Its own record has further notes.", "HSE06": 0.37, "DD-r²SCAN": 0.37, "HISS": 0.49, "r²SCAN": 0.22}, {"member": "Pt_Si–Sn_Si", "note": "Its own record has further notes.", "HSE06": 0.99, "HISS": 1.15}, {"member": "Au_Si–Sn_Si", "HSE06": 0.76, "HISS": 0.93, "r²SCAN": 0.58}]}, {"quantity": "the mean of the two charges' relaxation energies, in eV", "methods_and_checks": ["DFT, in supercells of 120 to 224 sites, with the screened hybrid HSE06, r²SCAN with 1/ε∞ of exact exchange (DD-r²SCAN), the middle-range hybrid HISS and plain r²SCAN. Each has its own band edges and its own curves, along the line between the two charges' minima. A small v is a vacancy. These missed their lab check: 20 in HSE06, mostly in GaN, were too large by 0.17 eV on average (53% of their mean), as an offset and not a factor, though changes within a host were good to 28%."], "members": [{"member": "Sn_Si–v_Si", "note": "Its own record has further notes. In Sn_Si–v_Si(0), Sn has left its site. In Sn_Si–v_Si(-1), Sn has left its site. In DD-r²SCAN and r²SCAN Sn_Si–v_Si(-1) changes its electronic state on the way to the conduction band, probably as its remaining hole hops to the carrier's atom.", "HSE06": 0.05, "DD-r²SCAN": 0.05, "r²SCAN": 0.03}, {"member": "Sn_Si–H_i", "note": "0 is never the stable charge.", "HSE06": 0.11, "DD-r²SCAN": 0.1, "r²SCAN": 0.09}, {"member": "Sn_Si–C_i", "note": "Its own record has further notes.", "HSE06": 0.1, "DD-r²SCAN": 0.09, "HISS": 0.11, "r²SCAN": 0.08}, {"member": "N_Si–Sn_Si", "DD-r²SCAN": 0.21, "r²SCAN": 0.17}, {"member": "Sn_Si–N_i", "note": "Its own record has further notes.", "HSE06": 0.21, "r²SCAN": 0.16}, {"member": "Al_Si–Sn_Si", "note": "Its own record has further notes. HSE06's and DD-r²SCAN's rest on an extended curve.", "DD-r²SCAN": 0.12}, {"member": "Sn_Si–Zn_Si", "HSE06": 0.11, "DD-r²SCAN": 0.09, "r²SCAN": 0.07}, {"member": "Ga_Si–Sn_Si", "note": "Its own record has further notes. HSE06's and DD-r²SCAN's rest on an extended curve.", "DD-r²SCAN": 0.11, "HISS": 0.17}, {"member": "In_Si–Sn_Si", "note": "Its own record has further notes.", "HSE06": 0.14, "HISS": 0.17, "r²SCAN": 0.09}, {"member": "Pt_Si–Sn_Si", "note": "Its own record has further notes.", "HSE06": 0.11, "DD-r²SCAN": 0.11, "r²SCAN": 0.09}, {"member": "Au_Si–Sn_Si", "HSE06": 0.14, "r²SCAN": 0.1}]}, {"quantity": "the classical barrier to capturing an electron, in eV, where the level is in the gap and the curves give one under 2.5", "methods_and_checks": ["DFT, in supercells of 120 to 224 sites, with the screened hybrid HSE06, r²SCAN with 1/ε∞ of exact exchange (DD-r²SCAN), the middle-range hybrid HISS and plain r²SCAN. Each has its own band edges and its own curves, along the line between the two charges' minima. A small v is a vacancy. These missed their lab check: half of 16 in HSE06 were 0.12 to 2.3 eV where the measured activation energy is under 0.09, so a high one doesn't show that the real capture is slow."], "members": [{"member": "Sn_Si–v_Si", "note": "Its own record has further notes. In Sn_Si–v_Si(0), Sn has left its site. In Sn_Si–v_Si(-1), Sn has left its site. HSE06's and DD-r²SCAN's rest on an extended curve. In DD-r²SCAN Sn_Si–v_Si(-1) changes its electronic state on the way to the conduction band, probably as its remaining hole hops to the carrier's atom."}, {"member": "Sn_Si–H_i", "note": "0 is never the stable charge. HSE06's, HISS's and r²SCAN's rest on an extended curve."}, {"member": "Sn_Si–C_i", "note": "Its own record has further notes.", "HSE06": 0.0, "DD-r²SCAN": 0.02, "HISS": 0.0, "r²SCAN": 0.01}, {"member": "N_Si–Sn_Si", "HSE06": 0.0, "DD-r²SCAN": 0.01, "HISS": 0.0, "r²SCAN": 0.02}, {"member": "Sn_Si–N_i", "note": "Its own record has further notes.", "HSE06": 0.01, "DD-r²SCAN": 0.01, "HISS": 0.03, "r²SCAN": 0.04}, {"member": "Al_Si–Sn_Si", "note": "Its own record has further notes. HSE06's, DD-r²SCAN's and HISS's rest on an extended curve."}, {"member": "Sn_Si–Zn_Si", "note": "HSE06's, DD-r²SCAN's and HISS's rest on an extended curve."}, {"member": "Ga_Si–Sn_Si", "note": "Its own record has further notes. HSE06's, DD-r²SCAN's and HISS's rest on an extended curve."}, {"member": "In_Si–Sn_Si", "note": "Its own record has further notes. HSE06's, DD-r²SCAN's, HISS's and r²SCAN's rest on an extended curve."}, {"member": "Pt_Si–Sn_Si", "note": "Its own record has further notes. HSE06's, DD-r²SCAN's and HISS's rest on an extended curve.", "HSE06": 0.0, "DD-r²SCAN": 0.02, "HISS": 0.05, "r²SCAN": 0.02}, {"member": "Au_Si–Sn_Si", "note": "DD-r²SCAN's rests on an extended curve.", "r²SCAN": 0.03}]}, {"quantity": "the classical barrier to capturing a hole, in eV, where the level is in the gap and the curves give one under 2.5"}]}